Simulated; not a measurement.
{"material": "amorphous Si₇₉Sr₂₁ oxynitride with 23% N", "family": "silicate, aluminate and oxynitride glasses", "design": {"Al": 0, "Mg": 0, "Sr": 21, "La": 0, "Y": 0, "Sc": 0, "Ta": 0, "Ti": 0, "nitrogen": 23}, "nominal_atomic_percent": {"Si": 30.32, "Sr": 8.06, "O": 47.45, "N": 14.17}, "method": "A learned potential (a NEP fitted to r²SCAN) cooled 16 melts of about 397 atoms from 4059 K at 7 K/ps in LAMMPS. Anions were kept from pairing in the melts, and any percentage of N in the name is of the anions. The densities and neighbours are the potential's, at 300 K, over the 16 that stayed amorphous. The mean coordination counts the anions around a cation, which lie within 2.1 Å of Si and 3.3 Å of Sr, or 0.1 Å more for nitrogen. The neighbours are counted in the same way. The rest are means over small cells, which the potential quenched faster. r²SCAN in the DFT code relaxed the atoms without spin, in a cell whose volume the potential had set, and HSE06 was run on the result. A gap lies between a cell's highest filled and lowest empty levels at Γ, so tail and defect states count. The formation energy is from the elements' crystals and O₂ and N₂ molecules, with no correction. The quench is many orders of magnitude faster than any real melt's, and the glass has no hydrogen or pores, so a deposited film may be denser or lighter. This composition may crystallise, unmix or lose nitrogen when it is really melted.", "check_against_measurements": {"summary": "This method's density was compared with 56 measurements on bulk silicate, aluminate and oxynitride glasses, of which 23 were new after the potential's last refit. It was 4% low on average and 11% low at worst, in the only glass with Ta, and a change between two glasses was off by 3.7% (root mean square). Only one glass had Ti, and every one with nitrogen also had Mg, Sr, Sc, Y or La. The number density is the same quantity over the known mean mass, so it has the same errors. No deposited film was compared, and nor was any gap, formation energy or coordination number.", "properties": {"density": {"bar": "met", "least_change_taken_as_resolved": "8%"}, "number density": {"bar": "met", "least_change_taken_as_resolved": "8%"}}}, "density_g_per_cm3": {"mean": 2.995, "standard_error": 0.009}, "atoms_per_nm3": {"mean": 71.694, "standard_error": 0.218}, "mean_coordination": {"mean": 4.608, "standard_error": 0.011}, "formation_energy_ev_per_atom": {"mean": -2.517, "standard_error": 0.009}, "r2scan_gap_ev": {"mean": 3.66, "standard_error": 0.063}, "hse06_gap_ev": {"mean": 4.578, "standard_error": 0.061}, "each_glass_density_g_per_cm3": [3.007, 2.957, 2.972, 2.951, 3.031, 3.002, 2.956, 3.019, 2.964, 3.022, 2.973, 2.999, 3.012, 2.973, 2.992, 3.084], "neighbours": {"Si": {"O": {"number": 2.831, "distance_angstrom": 1.646}, "N": {"number": 1.184, "distance_angstrom": 1.718}}, "Sr": {"O": {"number": 5.416, "distance_angstrom": 2.704}, "N": {"number": 1.424, "distance_angstrom": 2.804}}}, "small_cells": {"asked": 6, "relaxed": 6, "with_hse06": 6, "whose_relaxation_ended_early": 0, "with_crystalline_order": 0}, "run_times": ["a learned potential's quench at 7 K/ps in LAMMPS, 4 melts to a run, 4 runs (396 atoms): 3,442 to 4,117 s each on 4 vCPUs (AMD EPYC).", "a learned potential's quench of 6 small cells in LAMMPS (83 atoms): 273 s on 4 vCPUs (AMD EPYC).", "r²SCAN relaxation, 6 runs (76 to 83 atoms): 41 to 82 s each on 16 vCPUs (AMD EPYC, Intel Xeon).", "r²SCAN single point, 6 runs (76 to 83 atoms): 9 to 15 s each on 16 vCPUs (Intel Xeon).", "HSE06 single point, 6 runs (76 to 83 atoms): 10 to 40 s each on 16 vCPUs (AMD EPYC, Intel Xeon)."]}